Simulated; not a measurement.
{"formula": "(NH4)4(CO3)(HCO3)2·H2O", "space_group": "Fmm2", "property": "band gap", "method": {"name": "HSE06, without phonons or spin–orbit coupling, but for the values that name the coupling", "program": "dft", "known_error": "In our tests on crystals of molecules or rare-gas atoms, HSE06's gap was 2 to 4.6 eV narrower than our G₀W₀'s and 3.8 narrower than one measured band gap, though 0.3 above one edge of absorption."}, "notes": ["Coordinates of k are in the reciprocal axes of the conventional cell."], "values": {"band_gap_eV": 6.71, "gap_type": "direct", "valence_top_at": "Γ", "conduction_bottom_at": "Γ", "least_direct_gap_eV": 6.71, "band_gap_with_spin_orbit_eV": 6.71}, "structure": {"cell": {"a": 6.931, "b": 15.744, "c": 10.498}, "sites": [["C", "4a", 0, 0, 0], ["C", "8c", 0, 0.2244, 0.4851], ["H", "8c", 0, 0.0501, 0.455], ["H", "8c", 0, 0.1545, 0.0142], ["H", "16e", 0.163, 0.1696, 0.2842], ["H", "16e", 0.1579, 0.076, 0.2068], ["H", "16e", 0.1655, 0.1452, 0.6739], ["H", "16e", 0.169, 0.0959, 0.8174], ["O", "4a", 0, 0, 0.1228], ["O", "4a", 0, 0, 0.4001], ["O", "8c", 0, 0.0705, 0.9385], ["O", "8c", 0, 0.1518, 0.537], ["O", "8c", 0, 0.2095, 0.0653], ["O", "8c", 0, 0.2387, 0.3668], ["N", "16e", 0.2472, 0.1217, 0.2454]], "relaxed_in": "r²SCAN+rVV10", "starting_structure": "a measured one from the Crystallography Open Database"}, "ground_state": {"method": "r²SCAN+rVV10", "program": "dft", "energy_above_hull_meV_per_atom": 0, "band_gap_eV": 5.31, "magnetic_order": "none"}, "notes_on_the_results": {"notes": ["The valence bands are as high at the zone-boundary point k = (0, 0, 1), to within 0.01 eV.", "Spin–orbit coupling doesn't change the gap in r²SCAN on this structure, and so is taken not to change HSE06's."]}, "run_times": {"this_property": ["HSE06 single point with band energies (37 atoms, 3×3×3 k-mesh, bands at 5 k-points): 25 s on 16 vCPUs (AMD EPYC).", "r²SCAN single point (37 atoms, 45 k-points): 13 s on 4 vCPUs (AMD EPYC).", "r²SCAN single point (37 atoms, 144 k-points): 9 s on 16 vCPUs (AMD EPYC).", "r²SCAN single point with band energies, 2 runs (37 atoms, 45 k-points): 7 s (bands at 11 k-points) and 13 s (bands at 51 k-points) on 16 vCPUs.", "r²SCAN+SOC single point with band energies (37 atoms, 45 k-points, with a search for the band edges over many further k-points): 45 s on 16 vCPUs (AMD EPYC).", "Together these used 27 vCPU-minutes.", "Of these, the runs added for a study of the band edges with spin–orbit coupling (methods run: r²SCAN, r²SCAN+SOC) used 21 vCPU-minutes.", "A calculation may also rest on runs that weren't added for it."]}}